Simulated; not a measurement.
{"material": "amorphous Sb₁₇Te₄₇Se₃₆", "family": "infrared chalcogenide glasses", "design": {"base": "Te", "second": "Se", "second_percent": 36, "third": "Sb", "third_percent": 17, "fourth": null, "fourth_percent": 0}, "nominal_atomic_percent": {"Sb": 17.0, "Se": 36.0, "Te": 47.0}, "method": "A learned potential (a NEP) made 4 melts of about 100 atoms at 1400 K. The DFT code then cooled them on r²SCAN+rVV10's own forces, from 1200 to 300 K at 14 K/ps under 0.3 GPa, at Γ, with large-core PAW datasets, a cutoff of 300 eV, a smearing of 0.15 eV, steps of 10 fs and a loose convergence of the electrons. It then relaxed the atoms and the volume at 0 K, with its usual datasets. The load was chosen to bring six trial glasses near their measured densities when a learned potential cooled them. So fast a quench leaves more disorder than a real glass has, and the composition may really crystallise or unmix. The DFT code calculated the cells in r²SCAN+rVV10 at Γ, without spin. A cell counts as relaxed if no force is over 0.15 eV/Å. A learned potential proposes how the ions follow a strain or a field, and directions in which it slides are pinned. That can leave one cell's modulus a fifth too high. The moduli are Voigt's averages, an upper bound. Neighbours are counted within 0.4 Å of the sum of their covalent radii but not across four-membered rings, and their means are over the atoms. The mean bond length averages each kind of bond's median. The formation energy is from the elements' crystals, in the same build and at the same cutoff but on their own k-meshes, with no correction. The electrons' responses are plain r²SCAN's. ε∞ and the Born charges are by perturbation theory, on a shifted 2×2×2 mesh. The spectrum is the DFT code's, of independent electrons on a 2×2×2 mesh, with the empty bands raised by HSE06's shift. Tauc's line is fitted where α is 100,000 to 400,000 per cm. The index is at 1550 nm, from that spectrum alone. The index leaves out the defects' absorption, below the Tauc gap or under 0.25 eV in r²SCAN. From that cut up to the foot of the range of Tauc's fit, or to 0.2 eV above the cut if that is higher, ε₂ is capped by a curve of Tauc's form, (1 − cut/E)², which is scaled to meet the spectrum there, so that ε₂ falls to zero with no step. That shape is a choice. The index's standard error holds the cut and the cap still. A nearly gapless cell's index can be a fifth from the others'. In plain r²SCAN the mean gap of the cells is 0.76 eV at Γ, but 0.60 eV on the spectrum's mesh, so a gap at Γ can overstate a cell's band gap.", "check_against_measurements": "None of these values has been checked against measurements.", "density_g_per_cm3": {"mean": 5.308, "standard_error": 0.021, "cells": 4}, "youngs_modulus_gpa": null, "refractive_index": {"mean": 3.787, "standard_error": 0.044, "cells": 4}, "static_dielectric_constant": {"mean": 26.044, "standard_error": 1.596, "cells": 3}, "tauc_gap_ev": {"mean": 0.903, "standard_error": 0.026, "cells": 4}, "mean_coordination": {"mean": 2.325, "standard_error": 0.028, "cells": 4}, "mean_bond_length_angstrom": {"mean": 2.689, "standard_error": 0.004, "cells": 4}, "formation_energy_ev_per_atom": {"mean": 0.002, "standard_error": 0.003, "cells": 4}, "reuss_lower_bound_on_youngs_modulus_gpa": null, "neighbours": {"Sb": {"Se": {"number": 2.338, "median_distance_angstrom": 2.621}, "Te": {"number": 0.779, "median_distance_angstrom": 2.882}}, "Se": {"Sb": {"number": 1.104, "median_distance_angstrom": 2.621}, "Se": {"number": 0.125, "median_distance_angstrom": 2.387}, "Te": {"number": 0.819, "median_distance_angstrom": 2.589}}, "Te": {"Sb": {"number": 0.282, "median_distance_angstrom": 2.882}, "Se": {"number": 0.628, "median_distance_angstrom": 2.589}, "Te": {"number": 1.34, "median_distance_angstrom": 2.809}}}, "spectrum": {"note": "Near and below the gap it includes the defect states that so fast a quench leaves. There one cell's transition can dominate, and so coarse a mesh can exaggerate it.", "photon_energy_ev": [0.4, 0.9, 1.4, 1.9, 2.4, 2.9, 3.4, 3.9], "epsilon_2": [0.0, 0.362, 4.973, 11.247, 14.847, 15.687, 14.299, 11.848]}, "each_cells_hse06_gap_between_levels_at_gamma_ev": [1.093, 0.953, 1.198, 1.055], "hse06_shift_of_the_spectrum_ev": 0.36, "each_cells_refractive_index": [3.848, 3.837, 3.654, 3.806], "notes_on_the_results": {"why_null": "Values of youngs_modulus_gpa and reuss_lower_bound_on_youngs_modulus_gpa that aren't known to be sound are left out.", "remarks": ["Cell 1 gave no ions' response. The learned potential, which proposes the ions' moves, kept sliding into other minima.", "HSE06's highest filled and lowest empty levels at Γ may be a defect's.", "HSE06's shift is how much further apart it puts the six levels on each side of the gap, on average, than r²SCAN does.", "Tauc's line is fitted to the cells' mean r²SCAN spectrum of independent electrons, raised by HSE06's shift, where α is 100,000 to 400,000 cm⁻¹.", "The cells that have a spectrum have a mean density of 5.308 g/cm³.", "The index depends on the place and the shape of its cut. With a linear ramp from 0.2 eV below the cut to 0.2 eV above it, in place of the cap, it would be 3.813."]}, "run_times": ["melt and quench on a learned NEP in LAMMPS, and an anneal on PET-MAD-S 1.6, of which only 4 hot melts are used here, 6 runs (97 to 103 atoms): 973 to 1,121 s each on 4 vCPUs (AMD EPYC).", "r²SCAN+rVV10 dynamics in the DFT code, for one of a quench's four stages, 16 runs (97 to 103 atoms): 179 to 260 s each on one H100.", "r²SCAN+rVV10 relaxation, 4 runs (97 to 103 atoms): 138 to 414 s each on 8 vCPUs (AMD EPYC).", "r²SCAN optical spectrum and HSE06 levels in the DFT code, 4 runs (97 to 103 atoms): 151 to 448 s each on 16 vCPUs (AMD EPYC, Intel Xeon).", "r²SCAN+rVV10 elastic constants in the DFT code, with the ions' moves proposed by the learned potential PET-MAD-S 1.6, 4 runs (97 to 103 atoms): 305 to 466 s each on 16 vCPUs (AMD EPYC, Intel Xeon).", "r²SCAN response to a field in the DFT code, 4 runs (97 to 103 atoms): 25 to 40 s each on one H100.", "r²SCAN+rVV10 force constants in the DFT code, with no result: 127 s on 16 vCPUs (Intel Xeon).", "r²SCAN+rVV10 force constants in the DFT code, along moves proposed by the learned potential PET-MAD-S 1.6, 3 runs (97 to 103 atoms): 178 to 391 s each on 16 vCPUs (Intel Xeon)."]}